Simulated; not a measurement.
{"formula": "PrPt", "space_group": "Pnma", "property": "relaxed structure and ground state", "method": {"name": "optB88-vdW", "program": "VASP 6.6.1", "in_general": "The crystal is relaxed with density functional theory in VASP, a plane-wave PAW code, using optB88-vdW, a nonlocal van der Waals functional, with spin. DFT starts from a learned potential's guess (PET-MAD or PET-OMat) where that lies near the starting structure, and from the starting structure too where the guess goes far. A few collinear magnetic orders are tried wherever a moment survives, and the relaxation keeps the starting symmetry unless such an order lowers it. All this is at 0 K, for perfectly ordered crystals, without zero-point energy, spin–orbit coupling or a Hubbard U. VASP gives the energies, forces and stresses, and our own optimiser moves the atoms and the cell, with the stress corrected for the finite cutoff.", "caveats": ["Holding 4f in the core can leave false steps in formation energy against La and Lu, which keep it in the valence. We haven't measured them in optB88-vdW. A frozen 4f shell overstates the lanthanides' contraction. In our r²SCAN tests against measured cells, insulators' volumes were typically 2% too large with Pr or Nd and 1 to 2% too small with Dy to Tm, against 0.5% too large with Y, La or Lu.", "Our PAW files hold the 4f electrons of Pr in the core, as those of a trivalent ion, so its 4f moments and levels are left out unless a method treats that shell by name."]}, "notes": ["Pr is calculated as trivalent, with its 4f electrons held in the core, so their moment and levels are left out.", "Holding 4f in the core can leave false steps in formation energy against La and Lu, which keep it in the valence. We haven't measured them in optB88-vdW. A frozen 4f shell overstates the lanthanides' contraction. In our r²SCAN tests against measured cells, insulators' volumes were typically 2% too large with Pr or Nd and 1 to 2% too small with Dy to Tm, against 0.5% too large with Y, La or Lu."], "values": {"volume_Å3_per_atom": 24.74, "density_g_per_cm3": 11.28, "formation_energy_eV_per_atom": -1.209, "band_gap_eV": 0.0, "magnetic_order_without_4f_moments": "none"}, "structure": {"cell": {"a": 7.4, "b": 4.633, "c": 5.772}, "sites": [["Pr", "4c", 0.1831, 0.25, 0.1414], ["Pt", "4c", 0.0449, 0.25, 0.6567]], "relaxed_in": "optB88-vdW", "starting_structure": "a calculated one from the Materials Project", "before_relaxation": {"space_group": "Pnma", "cell": {"a": 7.418, "b": 4.619, "c": 5.744}, "sites": [["Pr", "4c", 0.1831, 0.25, 0.1381], ["Pt", "4c", 0.0444, 0.25, 0.6525]]}}, "notes_on_the_results": {"notes": ["Relaxed PrPt: space group Pnma, 8 atoms in the primitive cell, 24.74 Å³ per atom, 11.28 g/cm³", "Neighbours: Pr has 7 Pt at 2.98 to 3.18 Å and 8 Pr (4 at 3.83, 2 at 3.91 and 2 at 3.92 Å). Pt has 7 Pr at 2.98 to 3.18 Å and 2 Pt at 3.01 Å.", "Formation energy: −1.209 eV per atom, from double hcp Pr (space group P6_3/mmc) and fcc Pt (space group Fm-3m).", "Magnetism: no moments. No lower state came from starting with parallel spins. Pr's 4f moment is left out, since its 4f electrons are held in the core.", "Band gap (optB88-vdW): none, so it is a metal. The density of states at the Fermi level, averaged over about 0.1 eV, is 0.55 per eV per atom."]}, "run_times": {"this_calculation": ["VASP, optB88-vdW single point, 4 runs (8 atoms): from 44 s (24 k-points, spin-polarised, light settings) to 1.8 min (240 k-points) on 16 vCPUs (AMD EPYC), summing to 4.8 min.", "The learned potential PET-OMat, finite-difference Hessian to precondition DFT's relaxation, 2 runs (8 atoms): 10 to 11 s each on 4 vCPUs.", "VASP, optB88-vdW relaxation, 2 runs (8 atoms, 5 steps): 3.9 min (96 k-points) and 6.6 min (240 k-points) on 16 vCPUs (AMD EPYC).", "VASP, optB88-vdW single point with band energies (8 atoms, 240 k-points, bands at 138 k-points): 2.6 min on 16 vCPUs (Intel Xeon).", "Together these used 4.8 vCPU-hours."]}}